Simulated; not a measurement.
{"formula": "Ca3La2PuN6", "space_group": "C2/m", "property": "Bader charges", "method": {"name": "r²SCAN, with Bader's analysis of the density", "program": "our DFT code", "known_error": "In our tests on over 100 crystals, our DFT code's and VASP's mean charges of an element differed by 0.01 e in the median, and by about 0.3 e at most, in perchlorates, where our DFT code's match a calculation with all the electrons."}, "notes": ["Sites are numbered by element in the order of the structure's list, and are given only where an element's atoms differ by 0.05 e or more.", "A Bader charge is not an oxidation state: in a salt it's usually smaller, and in an alloy it also counts how the atoms share the space.", "Our own script averages the atoms' charges, and gives any maximum of the density on a bond between two like atoms of a non-metal or metalloid to those atoms.", "The values leave out spin–orbit coupling.", "The remaining notes are on the crystal's structure and ground state.", "A partly filled 5f shell has several states in r²SCAN, and a calculation can end in one that is up to 0.1 eV per atom above the lowest, with another gap and another ranking of the magnetic orders.", "r²SCAN puts the filled 5f levels of plutonium too high and the empty ones too low, so the real gap may be much wider than r²SCAN's.", "r²SCAN can choose the wrong magnetic order, or give one to a crystal that really has none."], "caution": "The crystal's structure or ground state is in some doubt; see the notes after the results.", "structure": {"cell": {"a": 6.247, "b": 10.842, "c": 6.082, "beta": 110.09}, "sites": [["Ca", "2a", 0, 0, 0], ["Ca", "4g", 0, 0.3361, 0], ["La", "4h", 0, 0.1707, 0.5], ["Pu", "2d", 0, 0.5, 0.5], ["N", "4i", 0.2951, 0, 0.7076], ["N", "8j", 0.2292, 0.3485, 0.7332]], "relaxed_in": "r²SCAN", "starting_structure": "a calculated one from the Alexandria database"}, "values": {"mean_charges_e": {"Ca": 1.46, "La": 1.81, "Pu": 2.14, "N": -1.69}, "charges_of_unlike_sites_e": {"N1": -1.59, "N2": -1.74}, "mean_basin_volumes_Å3": {"Ca": 12.9, "La": 19.3, "Pu": 15.2, "N": 16.8}}, "ground_state": {"method": "r²SCAN", "program": "our DFT code", "energy_above_hull_meV_per_atom": 40, "magnetic_order": "antiferromagnetic"}, "notes_on_the_results": {"notes": ["The remaining notes are on the crystal's structure and ground state.", "The ground state's moments on plutonium are the spins alone, without the orbital moments that spin–orbit coupling brings. The real moments on plutonium, and their order, may be quite different, or they may vanish."]}, "run_times": {"this_property": ["Our DFT code, r²SCAN single point with Bader charges (24 atoms, 144 k-points, spin-polarised): 78 s on 16 vCPUs (Intel Xeon)."]}}